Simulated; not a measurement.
{"formula": "CeH2Cl6", "space_group": "C2/c", "property": "orbital make-up of the electronic states", "method": {"name": "r²SCAN+rVV10, with Löwdin's projections of the states", "program": "our DFT code", "known_error": "In our tests on 61 crystals, our DFT code and VASP agreed within 0.05 eV on a centre and 1 point on a share nine times in ten, but another choice of orbitals often changes a share by 10 to 60% of itself, and typically moves a centre by 0.1 eV, or by 0.3 for an early metal's d and 0.7 for a metal's p."}, "notes": ["Our DFT code projects the states on free atoms' orbitals, made orthogonal by Löwdin's method, and our own script averages over energy, so counts and shares are approximate.", "A shell's centre is the mean energy of the middle 80% of its filled states, over all its element's atoms, and its marks are the means around their 10% and 90% points. Its count includes its share of the bonds, so a formally empty shell has one too.", "Energies are from the valence-band top, and states are counted down to −12 eV, or −17 for Ce 5d and Cl 3p. A shell may have gaps between its marks, so its centre is a mean and needn't be a level. Weight in a distant band can pull a mark far out, and the centre too.", "The shares of the highest filled and the lowest empty state are means over any states that are degenerate with them. Those within 0.3 eV can differ, since a flatter band nearby can outweigh that state.", "The rest of the states lies in shells that aren't named, such as most elements' outer s, or in no orbital, as between the atoms. Most metals' empty p shells aren't projected on, so their neighbours' counts and shares take in part of that weight.", "The d shell of Ce is wide enough to take in part of the neighbours' states, so its weight in the filled states can be too high.", "These states are calculated without spin–orbit coupling, which would split Ce 4f.", "The remaining notes are on the crystal's structure and ground state.", "The gap of a halide in r²SCAN+rVV10 is typically 25 to 35% too narrow, by our tests."], "values": {"filled_shells": {"Ce 5d": {"electrons_per_atom": 2.0, "centre_eV": null, "lower_mark_eV": null, "upper_mark_eV": -0.9}, "Ce 4f": {"electrons_per_atom": 0.9, "centre_eV": -0.88, "lower_mark_eV": -1.7, "upper_mark_eV": -0.2}, "H 1s": {"electrons_per_atom": 0.4, "centre_eV": -4.5, "lower_mark_eV": -4.8, "upper_mark_eV": -3.9}, "Cl 3p": {"electrons_per_atom": 5.3, "centre_eV": -1.23, "lower_mark_eV": -3.3, "upper_mark_eV": -0.2}}, "shares_within_0.3_eV_of_the_valence_band_top_percent": {"Cl 3p": 96, "Ce 4f": 2, "Ce 5d": 1, "the rest": 1}, "shares_within_0.3_eV_of_the_conduction_band_bottom_percent": {"Ce 4f": 96, "Cl 3p": 4}, "shares_of_the_highest_filled_state_percent": {"Cl 3p": 95, "Ce 4f": 4}, "shares_of_the_lowest_empty_state_percent": {"Ce 4f": 99, "Cl 3p": 1}}, "structure": {"cell": {"a": 12.496, "b": 10.941, "c": 6.461, "beta": 99.42}, "sites": [["Ce", "4e", 0, 0.1249, 0.25], ["H", "8f", 0.1236, 0.4793, 0.4639], ["Cl", "8f", 0.1177, 0.0686, 0.6237], ["Cl", "8f", 0.1312, 0.263, 0.1112], ["Cl", "8f", 0.1273, 0.4049, 0.6204]], "relaxed_in": "r²SCAN+rVV10", "starting_structure": "a calculated one from the Alexandria database"}, "ground_state": {"method": "r²SCAN+rVV10", "program": "our DFT code", "energy_above_hull_meV_per_atom": 48, "magnetic_order": "none"}, "notes_on_the_results": {"notes": ["Part of Ce 5d lies far down, among the s bands, which pull its lower mark down to −13.5 eV, and can pull its centre too, which comes out at −3.45 eV, so neither is given as a value."]}, "run_times": {"this_property": ["Our DFT code, r²SCAN+rVV10 single point with density of states (18 atoms, 36 k-points, 441-point k-mesh for the density of states): 85 s on 16 vCPUs (Intel Xeon)."]}}